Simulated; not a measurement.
{"formula": "Cu3CdFe4O12", "space_group": "Im-3", "property": "Bader charges", "method": {"name": "r²SCAN+U (U = 3 eV on Cu and 2.5 eV on Fe), with Bader's analysis of the density", "program": "our DFT code", "known_error": "In our tests on over 100 crystals, our DFT code's and VASP's mean charges of an element differed by 0.01 e in the median, and by about 0.3 e at most, in perchlorates, where our DFT code's match a calculation with all the electrons."}, "notes": ["A Bader charge is not an oxidation state: in a salt it's usually smaller, and in an alloy it also counts how the atoms share the space.", "Our own script averages the atoms' charges, and gives any maximum of the density on a bond between two like atoms of a non-metal or metalloid to those atoms.", "Electrons between the atoms, as in an electride, count as an atom's unless the density has a maximum there.", "The remaining notes are on the crystal's structure and ground state.", "r²SCAN+U can choose the wrong magnetic order, or give one to a crystal that really has none."], "caution": "The crystal's structure or ground state is in some doubt; see the notes after the results.", "structure": {"cell": {"a": 7.344}, "sites": [["Cu", "6b", 0, 0.5, 0.5], ["Cd", "2a", 0, 0, 0], ["Fe", "8c", 0.25, 0.25, 0.25], ["O", "24g", 0, 0.1698, 0.3131]], "relaxed_in": "r²SCAN+U (U = 3 eV on Cu and 2.5 eV on Fe)", "starting_structure": "a calculated one from the Open Quantum Materials Database"}, "values": {"mean_charges_e": {"Cu": 1.3, "Cd": 1.38, "Fe": 1.96, "O": -1.09}, "mean_basin_volumes_Å3": {"Cu": 8.8, "Cd": 13.2, "Fe": 7.1, "O": 10.8}}, "ground_state": {"method": "r²SCAN+U", "program": "our DFT code", "energy_above_hull_meV_per_atom": 74, "magnetic_order": "ferrimagnetic"}, "notes_on_the_results": {"notes": ["The remaining notes are on the crystal's structure and ground state.", "In its magnetic order, a distortion strains the crystal by up to 0.4% and shifts atoms by up to 0.02 Å, which is averaged out in the structure that is given.", "The crystal comes out as a metal with its U, which suits insulators: a U favours moments, and an order of charges or orbitals that would open a gap can be missed."]}, "run_times": {"this_property": ["Our DFT code, r²SCAN+U single point with Bader charges (20 atoms, 8×8×8 k-mesh, spin-polarised): 80 s on 16 vCPUs (AMD EPYC)."]}}